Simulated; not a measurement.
{"material": "amorphous SiO₂/largely crystalline HfO₂ with an oxide layer of 75% In and 25% Mg", "family": "dipole layers between amorphous silica and largely crystalline hafnia", "design": {"dopant": "Mg", "codopant": "In", "share": 75}, "added_cations_1e14_per_cm2": {"In": 5.44, "Mg": 1.81}, "method": "Learned potentials made this structure. NEP89 quenched the two films, and PET-MAD relaxed them, and then, with every mass set to 25 u, melted the middle of the stack at 5000 K, held it at 3200 K for 4.5 ps, cooled it to 1400 K in 9 ps and then to 100 K, and relaxed it. r²SCAN at 500 eV (PAW, Γ point, dipole correction) then relaxed it for up to 12 steps, towards 0.12 eV/Å. Atoms tagged 0 stayed where the potentials put them, and those tagged 2 moved as one body. The undoped stacks' and crystalline oxides' values were calculated beforehand in the DFT code, with the same PAW files. A threshold shift is the vacuum step of a blank, which is the same stack with a layer of HfO₂, less this stack's.", "check_against_measurements": "This method missed its check: for six elements, differences between mean shifts were 0.32 V off, where 0.25 was allowed and predicting no change gives 0.44. That supports a large change's direction, and not its size. The other quantities are unchecked. No measured shift was compared for In.", "limits": "There is no silicon channel, gate metal or fixed charge, and the layer was put at the interface by hand. The potentials have no explicit long-range electrostatics. PET-MAD's energies favour large dipoles more than r²SCAN's do, so it probably exaggerates differences between layers. The slab's free faces can set its gap. The melt's height is fixed by an assumed volume for each oxide, which the added thickness mostly repeats.", "note": "This is one small glass. Its step scatters from glass to glass by 0.6 to 1.2 V, depending on the layer, so only the mean of many is a prediction. A state's shares are as the DFT code divides it among the atoms, and another division would give other shares.", "zero_of_the_shifts": "The blank only adds HfO₂ to HfO₂, which should shift nothing, yet its vacuum step lies 0.26 ± 0.05 V from that of the stack with no layer, for an unknown cause. So the zero of these shifts is unsure by about that much, and those from the blank were mostly more negative than the measured ones.", "threshold_shift_of_all_cells_V": {"mean": -0.276, "standard_error": 0.065, "cells": 128, "mean_from_the_stack_with_no_layer": -0.012}, "r2SCAN": {"vacuum_step_hafnia_less_silica_eV": 0.233, "slab_gap_eV": 2.539, "highest_filled_state_shares": {"O": 0.95, "Si": 0.0, "Hf": 0.04, "In": 0.0, "Mg": 0.0}, "lowest_empty_state_shares": {"O": 0.56, "Si": 0.04, "Hf": 0.02, "In": 0.37, "Mg": 0.01}, "threshold_shift_V": -1.818, "largest_force_left_eV_per_angstrom": 0.575, "dopants": {"In": {"effective_coordination_number": 3.94, "oxygen_bond_angstrom": 2.071, "share_of_its_oxygens_on_Si": 0.47, "share_of_its_oxygens_on_Hf": 0.53}, "Mg": {"effective_coordination_number": 5.07, "oxygen_bond_angstrom": 2.07, "share_of_its_oxygens_on_Si": 0.45, "share_of_its_oxygens_on_Hf": 0.73}}, "Si_O_Si_bridges": 42, "oxygens_on_one_Si": 12, "O_O_bonds": 0}, "structure_from_the_learned_potentials": {"cell_angstrom": [10.5, 10.5, 29.0], "elements": "O O Si O O O O Si O O O Si O O O Si O Si Si O O O O O O O Si O Si Si O O O Si O O Si O Si O Si O O O O Si O O Si O Si O O O O Si O O Si O O Si Si O O Si Si O Si Si O O O Hf O Hf O Hf Hf Hf Hf Hf O O O O O Hf O O O O O O O Hf O Hf O Hf O Hf O O Hf O Hf O Hf O O O Hf O O O O Hf O O O O O Hf O Hf Hf O O O Hf O Hf O O O O Hf O Hf O O O O O In O Mg Mg In In O O In O In O In O O O O O", "tags": "0111011001111001111101001101100101010000011001100000110001111011000011011112221212222212111212112221222111221211112221221212112112111111222221211111111111111111111", "positions_angstrom": [[8.967, 6.445, 8.409], [0.691, 7.985, 11.907], [0.124, 10.23, 14.895], [4.891, 6.703, 10.039], [9.405, 0.626, 8.295], [7.501, 5.071, 12.059], [9.436, 4.726, 10.522], [9.169, 3.607, 6.54], [5.308, 5.463, 5.581], [7.242, 0.704, 13.147], [4.296, 6.656, 15.479], [7.475, 6.72, 12.003], [3.575, 7.825, 11.983], [7.286, 8.563, 8.172], [1.901, 3.538, 7.822], [0.657, 9.565, 12.024], [8.304, 0.283, 10.685], [2.061, 4.393, 9.179], [9.545, 10.38, 9.733], [2.906, 9.447, 9.938], [4.008, 9.13, 7.661], [3.691, 4.614, 9.251], [6.119, 5.39, 8.014], [0.86, 5.498, 9.082], [4.699, 10.325, 11.645], [8.499, 7.364, 13.036], [3.455, 10.267, 8.657], [8.612, 2.618, 11.978], [3.396, 9.328, 11.463], [6.698, 5.622, 6.462], [3.082, 10.198, 5.499], [0.339, 0.012, 10.722], [2.336, 0.606, 7.833], [5.776, 7.258, 15.871], [7.866, 4.524, 6.115], [10.322, 10.046, 13.302], [9.377, 0.523, 6.668], [7.292, 7.122, 6.106], [1.704, 3.716, 6.219], [3.676, 7.601, 5.366], [1.979, 0.696, 6.238], [2.252, 10.08, 12.375], [5.902, 6.966, 12.413], [3.804, 6.419, 7.546], [4.608, 0.813, 9.18], [3.036, 3.703, 11.824], [6.324, 1.862, 10.929], [8.884, 2.026, 6.215], [8.414, 7.812, 9.083], [9.402, 3.874, 8.125], [4.685, 5.792, 8.737], [0.396, 0.261, 6.09], [1.881, 3.761, 10.681], [1.505, 0.704, 14.905], [2.661, 4.949, 5.656], [9.754, 5.168, 9.03], [0.123, 4.007, 5.857], [9.936, 4.606, 13.111], [7.651, 1.335, 11.738], [3.892, 5.105, 11.981], [7.724, 7.337, 10.494], [7.172, 8.71, 6.538], [8.886, 4.22, 11.954], [3.834, 2.269, 11.474], [8.358, 9.813, 6.169], [4.127, 9.036, 6.045], [3.829, 6.07, 5.963], [2.122, 2.226, 5.662], [4.562, 6.571, 11.626], [4.883, 1.232, 10.74], [5.762, 9.239, 5.872], [9.621, 8.812, 9.347], [9.094, 4.649, 18.077], [7.352, 3.319, 18.304], [0.538, 8.861, 15.678], [3.875, 9.579, 22.099], [0.374, 5.698, 23.579], [2.122, 1.743, 23.203], [2.914, 0.455, 16.302], [7.371, 4.335, 22.109], [5.595, 6.021, 19.474], [2.124, 6.995, 23.208], [9.114, 5.746, 21.628], [7.376, 8.143, 23.634], [9.111, 0.495, 21.616], [0.373, 8.141, 23.63], [3.834, 9.896, 19.891], [0.373, 4.332, 22.105], [7.44, 9.858, 20.01], [9.088, 9.922, 18.018], [7.412, 1.869, 19.734], [5.626, 8.465, 21.819], [1.773, 10.065, 17.851], [2.122, 5.744, 21.624], [3.896, 7.105, 19.425], [0.279, 8.609, 18.237], [7.371, 2.89, 23.632], [7.373, 9.581, 22.1], [9.12, 3.219, 21.816], [9.097, 6.07, 19.508], [9.122, 8.465, 21.816], [0.372, 9.58, 22.101], [7.368, 0.448, 23.574], [0.349, 4.67, 19.959], [7.427, 8.696, 18.339], [0.362, 9.862, 19.96], [9.119, 1.744, 23.202], [5.621, 3.218, 21.818], [2.175, 0.7, 19.513], [5.624, 5.747, 21.626], [2.575, 1.884, 17.682], [4.201, 0.823, 14.668], [0.285, 3.493, 18.262], [7.28, 3.211, 16.112], [3.875, 0.445, 23.573], [2.125, 3.216, 21.813], [0.373, 2.888, 23.625], [9.17, 0.77, 19.491], [5.62, 0.496, 21.614], [3.874, 8.14, 23.63], [7.311, 4.62, 19.943], [2.123, 8.466, 21.815], [7.282, 7.183, 19.725], [5.625, 6.994, 23.212], [0.369, 7.187, 19.755], [3.903, 3.358, 18.312], [5.621, 1.741, 23.203], [9.079, 7.438, 17.944], [5.612, 4.682, 17.922], [0.365, 0.448, 23.572], [5.599, 0.775, 19.522], [0.477, 1.923, 19.55], [2.115, 6.064, 19.443], [3.835, 1.943, 19.82], [0.416, 3.407, 16.127], [1.461, 6.168, 14.584], [7.37, 5.698, 23.59], [9.122, 6.996, 23.212], [3.87, 2.888, 23.632], [3.873, 4.332, 22.106], [2.12, 0.493, 21.62], [2.104, 4.528, 18.059], [3.873, 5.698, 23.581], [3.916, 4.634, 19.953], [2.437, 3.258, 13.266], [5.639, 4.459, 15.708], [6.769, 6.072, 15.382], [4.202, 8.683, 18.271], [2.784, 1.283, 13.38], [2.008, 4.242, 15.124], [2.414, 7.576, 15.78], [1.791, 7.262, 17.73], [9.103, 2.176, 17.877], [9.118, 2.49, 15.692], [6.361, 8.669, 15.314], [10.385, 6.643, 13.296], [3.662, 9.148, 16.372], [5.895, 10.272, 14.278], [9.366, 0.53, 15.442], [5.792, 9.943, 18.056], [3.801, 3.634, 16.004], [5.585, 2.189, 18.005], [5.861, 7.405, 17.549]]}, "structure_after_r2SCAN": {"cell_angstrom": [10.5, 10.5, 29.0], "elements": "O O Si O O O O Si O O O Si O O O Si O Si Si O O O O O O O Si O Si Si O O O Si O O Si O Si O Si O O O O Si O O Si O Si O O O O Si O O Si O O Si Si O O Si Si O Si Si O O O Hf O Hf O Hf Hf Hf Hf Hf O O O O O Hf O O O O O O O Hf O Hf O Hf O Hf O O Hf O Hf O Hf O O O Hf O O O O Hf O O O O O Hf O Hf Hf O O O Hf O Hf O O O O Hf O Hf O O O O O In O Mg Mg In In O O In O In O In O O O O O", "tags": "0111011001111001111101001101100101010000011001100000110001111011000011011112221212222212111212112221222111221211112221221212112112111111222221211111111111111111111", "positions_angstrom": [[8.967, 6.445, 8.409], [0.757, 8.082, 11.773], [0.105, 10.723, 14.593], [4.892, 6.775, 9.98], [9.405, 0.626, 8.295], [7.481, 5.111, 12.07], [9.427, 4.734, 10.535], [9.169, 3.607, 6.54], [5.308, 5.463, 5.581], [7.007, 0.746, 13.168], [4.679, 7.174, 15.031], [7.524, 6.763, 11.971], [3.645, 7.932, 11.995], [7.286, 8.563, 8.172], [1.901, 3.538, 7.822], [0.704, 9.661, 11.92], [8.365, 0.323, 10.78], [2.068, 4.408, 9.164], [9.543, 10.414, 9.752], [2.932, 9.434, 9.928], [4.008, 9.13, 7.661], [3.706, 4.608, 9.236], [6.119, 5.39, 8.014], [0.86, 5.498, 9.082], [4.683, 10.452, 11.626], [8.628, 7.388, 12.91], [3.455, 10.267, 8.657], [8.579, 2.644, 12.087], [3.43, 9.42, 11.457], [6.698, 5.622, 6.462], [3.082, 10.198, 5.499], [0.418, 0.09, 10.592], [2.336, 0.606, 7.833], [6.104, 7.764, 15.613], [7.866, 4.524, 6.115], [10.278, 10.124, 13.133], [9.377, 0.523, 6.668], [7.292, 7.122, 6.106], [1.704, 3.716, 6.219], [3.676, 7.601, 5.366], [1.979, 0.696, 6.238], [2.274, 10.182, 12.323], [5.975, 7.063, 12.359], [3.804, 6.419, 7.546], [4.608, 0.813, 9.18], [3.128, 3.851, 11.733], [6.405, 1.89, 10.85], [8.884, 2.026, 6.215], [8.414, 7.812, 9.083], [9.402, 3.874, 8.125], [4.685, 5.792, 8.737], [0.396, 0.261, 6.09], [1.903, 3.816, 10.662], [1.467, 1.198, 14.425], [2.661, 4.949, 5.656], [9.754, 5.168, 9.03], [0.123, 4.007, 5.857], [9.864, 4.628, 13.16], [7.612, 1.338, 11.845], [3.985, 5.236, 11.899], [7.713, 7.313, 10.451], [7.172, 8.71, 6.538], [8.841, 4.232, 11.955], [3.924, 2.415, 11.37], [8.358, 9.813, 6.169], [4.127, 9.036, 6.045], [3.829, 6.07, 5.963], [2.122, 2.226, 5.662], [4.626, 6.705, 11.583], [4.945, 1.302, 10.702], [5.762, 9.239, 5.872], [9.587, 8.836, 9.375], [9.275, 5.259, 17.582], [7.559, 3.922, 17.837], [0.682, 9.554, 15.591], [4.059, 10.225, 21.614], [0.558, 6.344, 23.094], [2.306, 2.389, 22.717], [2.794, 0.873, 15.887], [7.555, 4.981, 21.624], [5.75, 6.653, 19.009], [2.308, 7.641, 22.722], [9.298, 6.391, 21.142], [7.56, 8.789, 23.149], [9.295, 1.141, 21.131], [0.557, 8.787, 23.145], [4.169, 10.527, 19.45], [0.557, 4.978, 21.619], [7.498, 10.464, 19.419], [9.28, 10.512, 17.535], [7.603, 2.491, 19.284], [5.81, 9.111, 21.333], [2.287, 10.406, 17.639], [2.306, 6.39, 21.139], [4.004, 7.713, 19.018], [0.467, 9.184, 17.772], [7.555, 3.536, 23.147], [7.557, 10.227, 21.614], [9.304, 3.865, 21.33], [9.251, 6.662, 19.026], [9.306, 9.111, 21.33], [0.556, 10.226, 21.616], [7.552, 1.094, 23.088], [0.543, 5.258, 19.472], [7.608, 9.26, 17.747], [0.523, 10.48, 19.465], [9.303, 2.39, 22.716], [5.806, 3.864, 21.333], [2.402, 1.32, 19.086], [5.809, 6.393, 21.14], [2.727, 2.412, 17.157], [4.242, 1.402, 14.588], [0.432, 4.053, 17.801], [7.449, 3.711, 15.644], [4.059, 1.091, 23.087], [2.309, 3.862, 21.328], [0.558, 3.534, 23.14], [9.345, 1.377, 18.998], [5.804, 1.142, 21.129], [4.058, 8.786, 23.144], [7.512, 5.256, 19.467], [2.308, 9.111, 21.33], [7.469, 7.804, 19.204], [5.809, 7.64, 22.727], [0.55, 7.769, 19.277], [4.111, 3.941, 17.825], [5.805, 2.387, 22.717], [9.256, 8.031, 17.461], [5.804, 5.285, 17.487], [0.549, 1.094, 23.087], [5.814, 1.376, 19.013], [0.684, 2.488, 19.068], [2.288, 6.611, 18.96], [4.018, 2.551, 19.333], [0.567, 3.925, 15.732], [1.647, 6.53, 14.314], [7.554, 6.344, 23.104], [9.306, 7.642, 22.726], [4.054, 3.534, 23.146], [4.057, 4.978, 21.621], [2.304, 1.139, 21.134], [2.286, 5.067, 17.525], [4.057, 6.344, 23.096], [4.074, 5.237, 19.455], [2.523, 3.486, 13.161], [5.91, 5.035, 15.26], [7.145, 6.603, 15.217], [4.21, 9.311, 17.846], [2.962, 1.519, 13.12], [2.268, 4.63, 14.938], [2.751, 7.97, 15.347], [1.952, 7.748, 17.223], [9.28, 2.77, 17.418], [9.297, 3.188, 15.022], [6.892, 9.157, 15.371], [10.49, 6.776, 13.209], [3.876, 9.639, 15.788], [6.013, 10.961, 15.05], [9.399, 1.174, 14.944], [5.968, 10.725, 17.252], [4.114, 4.224, 15.618], [5.793, 2.806, 17.552], [5.876, 7.986, 17.258]]}, "run_times": ["melt and quench of 2 cells with the learned potential PET-MAD, 64 runs (163 atoms): 2,043 to 5,865 s each on 4 vCPUs (AMD EPYC, Intel Xeon).", "r²SCAN relaxation, 128 runs (163 atoms): 87 to 713 s each on 16 vCPUs (AMD EPYC, Intel Xeon).", "HSE06 single point, 4 runs (163 atoms): 634 to 851 s each on 16 vCPUs (AMD EPYC, Intel Xeon)."]}